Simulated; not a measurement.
{"material": "amorphous Si₁O₁.₄₅N₀.₃₆ on Ge", "family": "amorphous insulators on silicon, germanium and other cubic channels", "design": {"channel": "Ge", "host": "Si", "guest": null, "share": 0.1, "nitrogen": 0.2}, "what": "one periodic stack of amorphous Si₁O₁.₄₅N₀.₃₆ and Ge(001), with two interfaces", "formula": "Ge88N22O87Si52", "method": "A stack is periodic, with two abrupt interfaces on Ge(001), and has no native oxide, interlayer, hydrogen or fixed charge. The insulator has just enough extra anions to take the electrons of the faces' cut bonds. The insulator was melted and quenched between the faces by the learned potential PET-MAD, with every mass set to 25 u, under restraints that keep the channel whole, its back bonds free of anions, the anions apart and the film unpolarised. Then r²SCAN relaxed it for up to about eight steps at one k-point, with the channel's inner planes held, and lined up the two sides by the potentials at their atoms. The insulator's edges are medians over 6 cells of the glass alone, which PET-MAD quenched and r²SCAN relaxed. They are from PBE0 with 1/ε∞ of exact exchange, in one snapshot of PET-MAD's zero-point and 300 K vibrations. The channel's edges are HSE06's at r²SCAN's lattice, with the valence edge raised as spin–orbit coupling raises r²SCAN's. The code is our DFT code, but for the channel's lattice and spin–orbit shift and the glass's ε∞, which are VASP's.", "check_against_measurements": {"summary": "This method failed its check, against internal photoemission from one group on 12 channels and photoemission from seven groups on silicon. Between channels, a change in the insulator's conduction edge over the channel's valence edge was 0.68 eV off (root mean square), where 0.5 was allowed and predicting no change gives 0.70. A change of insulator was 0.69 eV off for electrons, against 0.64, and 0.87 for holes, against 0.92. Without silica, both were about twice as far off as predicting no change. Against internal photoemission, the conduction edges of insulators other than silica lay 0.5 eV too low on silicon, on average, and 0.5 eV too high on germanium. Barriers for holes were 0.7 eV too high on average, and Al₂O₃'s and HfO₂'s on silicon 0.9 to 2.3 eV too high. Nine of the alloy channels weren't compared, SiGe among them. The channel's gap, which the barrier for electrons subtracts, is unchecked, as are the density, the permittivity and the bonds.", "properties": {}}, "caveats": ["The potential feels no long-range field, and it sets where the ions near the interface end up, and so the interface's dipole. Melting eight pairs again in r²SCAN moved their mean barriers by up to 0.7 eV, and the standard errors leave that out.", "A stack has a gap if r²SCAN gives it over 0.3 eV at its one k-point. The others are averaged in, and the mean is unsound if they are the majority.", "By our own rule, a cell is partly crystallised if its cations' strongest Bragg peak is over half a perfect crystal's. Glassy ones have 0.15 to 0.4 of it, and some lie between.", "The hybrid's gaps of these glasses can miss those of real films by about 2 eV either way. Silica's is 9.9 eV against a measured 8.9 (Afanas'ev and Stesmans, 2000)."], "this_stack": {"electron_barrier_ev": null, "hole_barrier_ev": null, "r2scan_gap_at_one_k_point_ev": 0.016}, "mean_of_all_stacks": {"electron_barrier_ev": null, "hole_barrier_ev": null, "percent_with_a_gap": 10.0}, "partly_crystallised": false, "strongest_bragg_peak_of_the_cations": 0.208, "mean_atom_of_the_channel_faces": {"bonds_to_insulator_anions": 1.688, "bonds_to_insulator_cations": 0.0, "bonds_along_the_face": 0.25, "share_with_under_four_bonds": 0.188}, "largest_force_left_ev_angstrom": 0.059, "quench_ps": 13.8, "structure_from_learned_potential": {"lattice_angstrom": [[11.361, 0.0, 0.0], [0.0, 11.361, 0.0], [0.0, 0.0, 33.242]], "sites_fractional": [["Ge", 0.968, 0.9582, 0.4207], ["Ge", 0.2943, 0.314, 0.4386], ["Ge", 0.0168, 0.5507, 0.4292], ["Ge", 0.2441, 0.7409, 0.4248], ["Ge", 0.5378, 0.0413, 0.4219], ["Ge", 0.7136, 0.1955, 0.4189], ["Ge", 0.5417, 0.6013, 0.4448], ["Ge", 0.768, 0.7452, 0.4189], ["Ge", 0.1235, 0.3763, 0.3938], ["Ge", 0.3703, 0.1445, 0.3889], ["Ge", 0.1294, 0.8728, 0.3813], ["Ge", 0.3878, 0.6176, 0.3879], ["Ge", 0.6142, 0.382, 0.3929], ["Ge", 0.8687, 0.1087, 0.378], ["Ge", 0.6237, 0.8731, 0.3842], ["Ge", 0.8854, 0.6247, 0.3758], ["Ge", 0.0016, 0.2526, 0.3448], ["Ge", 0.2562, 0.0074, 0.3437], ["Ge", 0.0069, 0.7542, 0.3379], ["Ge", 0.2488, 0.4944, 0.3455], ["Ge", 0.5022, 0.2564, 0.3434], ["Ge", 0.743, 0.9892, 0.3378], ["Ge", 0.4979, 0.7482, 0.3424], ["Ge", 0.7467, 0.491, 0.3434], ["Ge", 0.125, 0.125, 0.299], ["Ge", 0.375, 0.375, 0.299], ["Ge", 0.125, 0.625, 0.299], ["Ge", 0.375, 0.875, 0.299], ["Ge", 0.625, 0.125, 0.299], ["Ge", 0.875, 0.375, 0.299], ["Ge", 0.625, 0.625, 0.299], ["Ge", 0.875, 0.875, 0.299], ["Ge", 0.0, 0.0, 0.2563], ["Ge", 0.25, 0.25, 0.2563], ["Ge", 0.0, 0.5, 0.2563], ["Ge", 0.25, 0.75, 0.2563], ["Ge", 0.5, 0.0, 0.2563], ["Ge", 0.75, 0.25, 0.2563], ["Ge", 0.5, 0.5, 0.2563], ["Ge", 0.75, 0.75, 0.2563], ["Ge", 0.125, 0.375, 0.2136], ["Ge", 0.375, 0.125, 0.2136], ["Ge", 0.125, 0.875, 0.2136], ["Ge", 0.375, 0.625, 0.2136], ["Ge", 0.625, 0.375, 0.2136], ["Ge", 0.875, 0.125, 0.2136], ["Ge", 0.625, 0.875, 0.2136], ["Ge", 0.875, 0.625, 0.2136], ["Ge", 0.0, 0.25, 0.1709], ["Ge", 0.25, 0.0, 0.1709], ["Ge", 0.0, 0.75, 0.1709], ["Ge", 0.25, 0.5, 0.1709], ["Ge", 0.5, 0.25, 0.1709], ["Ge", 0.75, 0.0, 0.1709], ["Ge", 0.5, 0.75, 0.1709], ["Ge", 0.75, 0.5, 0.1709], ["Ge", 0.125, 0.125, 0.1282], ["Ge", 0.375, 0.375, 0.1282], ["Ge", 0.125, 0.625, 0.1282], ["Ge", 0.375, 0.875, 0.1282], ["Ge", 0.625, 0.125, 0.1282], ["Ge", 0.875, 0.375, 0.1282], ["Ge", 0.625, 0.625, 0.1282], ["Ge", 0.875, 0.875, 0.1282], ["Ge", 0.0056, 0.9986, 0.085], ["Ge", 0.2488, 0.2529, 0.0861], ["Ge", 0.998, 0.5072, 0.0884], ["Ge", 0.2626, 0.7432, 0.0854], ["Ge", 0.4963, 0.01, 0.084], ["Ge", 0.7492, 0.2497, 0.0845], ["Ge", 0.508, 0.4959, 0.0796], ["Ge", 0.7435, 0.754, 0.0843], ["Ge", 0.1343, 0.394, 0.0478], ["Ge", 0.3662, 0.1338, 0.04], ["Ge", 0.1422, 0.8761, 0.0466], ["Ge", 0.3922, 0.6376, 0.0361], ["Ge", 0.6286, 0.3552, 0.0329], ["Ge", 0.8899, 0.1368, 0.0434], ["Ge", 0.6187, 0.885, 0.0412], ["Ge", 0.8725, 0.6248, 0.0447], ["Ge", 0.9909, 0.2984, 0.006], ["Ge", 0.2707, 0.9795, 0.9973], ["Ge", 0.0242, 0.7372, 0.0085], ["Ge", 0.2305, 0.5347, 0.9996], ["Ge", 0.4392, 0.2744, 0.9832], ["Ge", 0.7681, 0.0002, 0.0049], ["Ge", 0.485, 0.8013, 0.9889], ["Ge", 0.815, 0.4491, 0.0047], ["N", 0.4431, 0.5915, 0.6533], ["N", 0.1103, 0.1229, 0.5339], ["O", 0.6573, 0.5783, 0.9043], ["O", 0.0569, 0.5307, 0.5742], ["O", 0.652, 0.4776, 0.6687], ["Si", 0.5624, 0.6824, 0.9092], ["O", 0.0007, 0.3034, 0.4964], ["O", 0.1496, 0.2032, 0.8971], ["Si", 0.2909, 0.5783, 0.6623], ["N", 0.0858, 0.9113, 0.6734], ["O", 0.5224, 0.7569, 0.4514], ["O", 0.2973, 0.1317, 0.7803], ["O", 0.0012, 0.6197, 0.8692], ["O", 0.5666, 0.7521, 0.8664], ["Si", 0.3699, 0.7812, 0.7715], ["O", 0.7215, 0.2946, 0.7632], ["O", 0.3309, 0.0549, 0.5677], ["Si", 0.4027, 0.5062, 0.5263], ["O", 0.3351, 0.9106, 0.786], ["Si", 0.1961, 0.0252, 0.5612], ["O", 0.9957, 0.3385, 0.7681], ["O", 0.4796, 0.9801, 0.4672], ["Si", 0.9454, 0.5022, 0.8503], ["O", 0.1045, 0.618, 0.9889], ["Si", 0.8222, 0.1175, 0.841], ["N", 0.3387, 0.2338, 0.9402], ["Si", 0.7897, 0.5381, 0.4826], ["O", 0.119, 0.2061, 0.8172], ["O", 0.4519, 0.8038, 0.732], ["O", 0.4362, 0.6187, 0.9189], ["O", 0.8239, 0.6971, 0.7528], ["O", 0.6219, 0.8105, 0.7842], ["O", 0.2261, 0.2678, 0.4838], ["N", 0.4625, 0.4573, 0.5703], ["O", 0.4902, 0.5279, 0.4891], ["O", 0.6528, 0.3483, 0.5679], ["N", 0.2522, 0.5128, 0.7075], ["N", 0.377, 0.8985, 0.9702], ["Si", 0.0449, 0.901, 0.7239], ["Si", 0.094, 0.0411, 0.6465], ["N", 0.4855, 0.4354, 0.712], ["Si", 0.8597, 0.2787, 0.4924], ["O", 0.2453, 0.7149, 0.6672], ["O", 0.8112, 0.5168, 0.9571], ["O", 0.8636, 0.2854, 0.6952], ["O", 0.6222, 0.7156, 0.5808], ["Si", 0.9058, 0.7224, 0.6266], ["O", 0.1656, 0.3408, 0.5581], ["Si", 0.5729, 0.7194, 0.8187], ["Si", 0.75, 0.4778, 0.9154], ["Si", 0.0114, 0.2933, 0.8142], ["N", 0.8063, 0.9501, 0.9593], ["O", 0.533, 0.2035, 0.898], ["Si", 0.6493, 0.2311, 0.8007], ["Si", 0.5937, 0.7929, 0.736], ["O", 0.8422, 0.7439, 0.829], ["O", 0.4114, 0.0934, 0.644], ["O", 0.6529, 0.3141, 0.8418], ["O", 0.5032, 0.1839, 0.5784], ["O", 0.9567, 0.403, 0.6337], ["O", 0.3371, 0.2663, 0.6984], ["O", 0.0079, 0.9814, 0.9114], ["O", 0.1364, 0.9904, 0.6031], ["O", 0.891, 0.2393, 0.8297], ["O", 0.6085, 0.661, 0.7163], ["N", 0.7764, 0.8026, 0.5356], ["Si", 0.1885, 0.1944, 0.9435], ["N", 0.8452, 0.7188, 0.6715], ["Si", 0.973, 0.4783, 0.7638], ["O", 0.3071, 0.8164, 0.466], ["O", 0.0503, 0.8319, 0.8516], ["O", 0.8723, 0.3969, 0.5633], ["Si", 0.754, 0.2311, 0.7211], ["Si", 0.9089, 0.2735, 0.6488], ["O", 0.6644, 0.6108, 0.8103], ["Si", 0.1901, 0.4832, 0.5693], ["O", 0.4121, 0.4079, 0.8921], ["N", 0.0587, 0.7185, 0.7155], ["O", 0.1913, 0.1327, 0.6627], ["O", 0.8739, 0.795, 0.9029], ["O", 0.5061, 0.3306, 0.6356], ["O", 0.7851, 0.3955, 0.4786], ["O", 0.9026, 0.9129, 0.7245], ["O", 0.5103, 0.2292, 0.7884], ["N", 0.9715, 0.1291, 0.6415], ["N", 0.8478, 0.6165, 0.5946], ["N", 0.7945, 0.2275, 0.6174], ["Si", 0.3456, 0.3918, 0.724], ["N", 0.3366, 0.2228, 0.8489], ["Si", 0.1993, 0.1606, 0.8536], ["Si", 0.5715, 0.359, 0.6777], ["Si", 0.0631, 0.9989, 0.5082], ["O", 0.1332, 0.6454, 0.4433], ["O", 0.9435, 0.9482, 0.5252], ["Si", 0.9419, 0.7475, 0.8633], ["O", 0.3275, 0.3576, 0.7717], ["O", 0.4373, 0.7001, 0.8048], ["O", 0.1726, 0.0205, 0.8546], ["O", 0.4661, 0.4275, 0.97], ["O", 0.8042, 0.0231, 0.5799], ["N", 0.2641, 0.5324, 0.5279], ["Si", 0.1251, 0.2641, 0.5192], ["Si", 0.6638, 0.2515, 0.8858], ["O", 0.927, 0.571, 0.4728], ["O", 0.2599, 0.4953, 0.9489], ["O", 0.8445, 0.46, 0.8807], ["N", 0.7062, 0.0974, 0.8107], ["Si", 0.1119, 0.7649, 0.6671], ["O", 0.9274, 0.0214, 0.8411], ["Si", 0.323, 0.1316, 0.6811], ["N", 0.7049, 0.611, 0.446], ["O", 0.912, 0.8463, 0.6016], ["Si", 0.5273, 0.3246, 0.5879], ["O", 0.83, 0.1885, 0.4558], ["O", 0.6894, 0.3496, 0.9205], ["Si", 0.5072, 0.7993, 0.5719], ["O", 0.0913, 0.2793, 0.9652], ["O", 0.7633, 0.1488, 0.8859], ["Si", 0.5481, 0.561, 0.6893], ["O", 0.2572, 0.7062, 0.7589], ["O", 0.049, 0.6959, 0.631], ["Si", 0.4431, 0.8455, 0.4789], ["Si", 0.7805, 0.2901, 0.5716], ["Si", 0.3718, 0.2397, 0.7972], ["O", 0.0069, 0.8207, 0.9656], ["O", 0.9251, 0.522, 0.7204], ["Si", 0.8562, 0.9012, 0.5602], ["Si", 0.17, 0.6176, 0.7373], ["Si", 0.0426, 0.9686, 0.8639], ["O", 0.0547, 0.0164, 0.4601], ["N", 0.125, 0.9733, 0.755], ["O", 0.3335, 0.031, 0.7148], ["O", 0.6379, 0.2431, 0.6923], ["N", 0.8872, 0.5246, 0.8031], ["O", 0.8698, 0.8499, 0.441], ["Si", 0.7833, 0.9689, 0.7057], ["O", 0.0442, 0.4031, 0.8438], ["N", 0.2665, 0.5218, 0.6139], ["Si", 0.9334, 0.49, 0.5935], ["O", 0.5057, 0.9312, 0.5935], ["O", 0.4761, 0.8254, 0.525], ["O", 0.8049, 0.2132, 0.5312], ["Si", 0.4102, 0.5675, 0.6036], ["O", 0.1008, 0.5414, 0.77], ["Si", 0.404, 0.2642, 0.8929], ["Si", 0.7996, 0.6444, 0.7974], ["Si", 0.2654, 0.0088, 0.7586], ["O", 0.5831, 0.7638, 0.9487], ["Si", 0.9021, 0.6648, 0.7126], ["Si", 0.3932, 0.4889, 0.9316], ["Si", 0.443, 0.0638, 0.5975], ["Si", 0.9208, 0.8916, 0.9354], ["O", 0.7747, 0.0939, 0.7285], ["O", 0.181, 0.0672, 0.9654], ["O", 0.1723, 0.9211, 0.5276], ["O", 0.7786, 0.9989, 0.6578], ["O", 0.6678, 0.89, 0.7127], ["O", 0.4074, 0.7001, 0.5831], ["Si", 0.8349, 0.0805, 0.623], ["O", 0.7354, 0.5719, 0.5256], ["Si", 0.7491, 0.6761, 0.5594]]}, "structure_after_r2scan": {"lattice_angstrom": [[11.361, 0.0, 0.0], [0.0, 11.361, 0.0], [0.0, 0.0, 33.242]], "sites_fractional": [["Ge", 0.9531, 0.9573, 0.4219], ["Ge", 0.2847, 0.3184, 0.4472], ["Ge", 0.0053, 0.5511, 0.4337], ["Ge", 0.2297, 0.7436, 0.4272], ["Ge", 0.5247, 0.0406, 0.4228], ["Ge", 0.7027, 0.1863, 0.4215], ["Ge", 0.5218, 0.6126, 0.4482], ["Ge", 0.7547, 0.744, 0.4202], ["Ge", 0.1201, 0.3771, 0.3951], ["Ge", 0.3571, 0.1481, 0.3906], ["Ge", 0.1208, 0.877, 0.3823], ["Ge", 0.3782, 0.6205, 0.3888], ["Ge", 0.6268, 0.3631, 0.3858], ["Ge", 0.8636, 0.1114, 0.378], ["Ge", 0.6157, 0.8748, 0.3846], ["Ge", 0.8798, 0.6257, 0.3778], ["Ge", 0.0006, 0.2532, 0.3453], ["Ge", 0.2547, 0.0064, 0.344], ["Ge", 0.0047, 0.7516, 0.3392], ["Ge", 0.2447, 0.4932, 0.3462], ["Ge", 0.4932, 0.2487, 0.3431], ["Ge", 0.7399, 0.9879, 0.3383], ["Ge", 0.4949, 0.7464, 0.3428], ["Ge", 0.7476, 0.4937, 0.3426], ["Ge", 0.125, 0.125, 0.299], ["Ge", 0.375, 0.375, 0.299], ["Ge", 0.125, 0.625, 0.299], ["Ge", 0.375, 0.875, 0.299], ["Ge", 0.625, 0.125, 0.299], ["Ge", 0.875, 0.375, 0.299], ["Ge", 0.625, 0.625, 0.299], ["Ge", 0.875, 0.875, 0.299], ["Ge", 0.0, 0.0, 0.2563], ["Ge", 0.25, 0.25, 0.2563], ["Ge", 0.0, 0.5, 0.2563], ["Ge", 0.25, 0.75, 0.2563], ["Ge", 0.5, 0.0, 0.2563], ["Ge", 0.75, 0.25, 0.2563], ["Ge", 0.5, 0.5, 0.2563], ["Ge", 0.75, 0.75, 0.2563], ["Ge", 0.125, 0.375, 0.2136], ["Ge", 0.375, 0.125, 0.2136], ["Ge", 0.125, 0.875, 0.2136], ["Ge", 0.375, 0.625, 0.2136], ["Ge", 0.625, 0.375, 0.2136], ["Ge", 0.875, 0.125, 0.2136], ["Ge", 0.625, 0.875, 0.2136], ["Ge", 0.875, 0.625, 0.2136], ["Ge", 0.0, 0.25, 0.1709], ["Ge", 0.25, 0.0, 0.1709], ["Ge", 0.0, 0.75, 0.1709], ["Ge", 0.25, 0.5, 0.1709], ["Ge", 0.5, 0.25, 0.1709], ["Ge", 0.75, 0.0, 0.1709], ["Ge", 0.5, 0.75, 0.1709], ["Ge", 0.75, 0.5, 0.1709], ["Ge", 0.125, 0.125, 0.1282], ["Ge", 0.375, 0.375, 0.1282], ["Ge", 0.125, 0.625, 0.1282], ["Ge", 0.375, 0.875, 0.1282], ["Ge", 0.625, 0.125, 0.1282], ["Ge", 0.875, 0.375, 0.1282], ["Ge", 0.625, 0.625, 0.1282], ["Ge", 0.875, 0.875, 0.1282], ["Ge", 0.0018, 0.0005, 0.0861], ["Ge", 0.2481, 0.253, 0.0865], ["Ge", 0.9959, 0.5087, 0.0879], ["Ge", 0.2582, 0.7452, 0.0852], ["Ge", 0.4954, 0.0075, 0.0843], ["Ge", 0.7462, 0.2512, 0.0856], ["Ge", 0.5066, 0.4957, 0.0804], ["Ge", 0.7415, 0.7528, 0.0845], ["Ge", 0.1265, 0.3855, 0.0483], ["Ge", 0.3566, 0.1233, 0.0408], ["Ge", 0.1283, 0.8728, 0.0466], ["Ge", 0.3863, 0.6334, 0.0368], ["Ge", 0.6201, 0.353, 0.0353], ["Ge", 0.8832, 0.1351, 0.045], ["Ge", 0.6126, 0.8796, 0.0414], ["Ge", 0.8646, 0.6225, 0.0435], ["Ge", 0.9775, 0.2957, 0.0077], ["Ge", 0.2552, 0.9729, 0.9982], ["Ge", 0.0135, 0.7346, 0.007], ["Ge", 0.224, 0.5262, 0.0029], ["Ge", 0.4124, 0.2557, 0.9796], ["Ge", 0.7618, 0.9966, 0.0076], ["Ge", 0.4738, 0.7966, 0.9904], ["Ge", 0.8028, 0.4433, 0.0065], ["N", 0.4082, 0.5924, 0.6539], ["N", 0.082, 0.1177, 0.5366], ["O", 0.6418, 0.5734, 0.9062], ["O", 0.0205, 0.5204, 0.5746], ["O", 0.6161, 0.473, 0.6688], ["Si", 0.5431, 0.6739, 0.9102], ["O", 0.9783, 0.305, 0.5007], ["O", 0.1159, 0.1838, 0.8968], ["Si", 0.2561, 0.579, 0.6627], ["N", 0.0443, 0.91, 0.6748], ["O", 0.5088, 0.7674, 0.4533], ["O", 0.2604, 0.1269, 0.7792], ["O", 0.9646, 0.6096, 0.8676], ["O", 0.5387, 0.74, 0.8669], ["Si", 0.3317, 0.7756, 0.7728], ["O", 0.6852, 0.2914, 0.7634], ["O", 0.2978, 0.0268, 0.5658], ["Si", 0.3693, 0.5093, 0.5272], ["O", 0.2982, 0.9066, 0.7863], ["Si", 0.1594, 0.0124, 0.563], ["O", 0.9626, 0.332, 0.7659], ["O", 0.4658, 0.9875, 0.4689], ["Si", 0.9107, 0.4914, 0.8485], ["O", 0.0975, 0.6097, 0.9962], ["Si", 0.7896, 0.1133, 0.8405], ["N", 0.3057, 0.2224, 0.9387], ["Si", 0.7686, 0.5379, 0.4837], ["O", 0.0826, 0.1964, 0.8167], ["O", 0.4136, 0.7951, 0.7332], ["O", 0.4208, 0.6062, 0.922], ["O", 0.7876, 0.6905, 0.7526], ["O", 0.5847, 0.8036, 0.7851], ["O", 0.2007, 0.2604, 0.4868], ["N", 0.4288, 0.4578, 0.5712], ["O", 0.4601, 0.5424, 0.4918], ["O", 0.6076, 0.3294, 0.5635], ["N", 0.2164, 0.5113, 0.7076], ["N", 0.3643, 0.8936, 0.9719], ["Si", 0.0041, 0.8932, 0.7249], ["Si", 0.0517, 0.0407, 0.6479], ["N", 0.4487, 0.4314, 0.7116], ["Si", 0.8388, 0.279, 0.4949], ["O", 0.2102, 0.7156, 0.6691], ["O", 0.7966, 0.4976, 0.957], ["O", 0.8249, 0.2784, 0.6953], ["O", 0.5927, 0.7158, 0.5824], ["Si", 0.8746, 0.7267, 0.6257], ["O", 0.142, 0.3357, 0.5613], ["Si", 0.5364, 0.7104, 0.8189], ["Si", 0.7275, 0.4658, 0.9162], ["Si", 0.9782, 0.2863, 0.812], ["N", 0.8127, 0.9204, 0.9682], ["O", 0.4993, 0.1958, 0.8981], ["Si", 0.6111, 0.229, 0.8002], ["Si", 0.5555, 0.7863, 0.7368], ["O", 0.7987, 0.73, 0.8297], ["O", 0.3595, 0.0893, 0.6429], ["O", 0.6157, 0.308, 0.8419], ["O", 0.45, 0.1804, 0.578], ["O", 0.9182, 0.3985, 0.6344], ["O", 0.3001, 0.2622, 0.6985], ["O", 0.9847, 0.9678, 0.9093], ["O", 0.1071, 0.9892, 0.6067], ["O", 0.8566, 0.2332, 0.8272], ["O", 0.5737, 0.6557, 0.7168], ["N", 0.744, 0.8004, 0.5357], ["Si", 0.1585, 0.1785, 0.943], ["N", 0.8126, 0.7198, 0.6709], ["Si", 0.9363, 0.4716, 0.7622], ["O", 0.2917, 0.8231, 0.4679], ["O", 0.0099, 0.8219, 0.8472], ["O", 0.8243, 0.3994, 0.5655], ["Si", 0.7149, 0.2262, 0.7211], ["Si", 0.8677, 0.2691, 0.6485], ["O", 0.6237, 0.5998, 0.8083], ["Si", 0.1569, 0.4803, 0.5703], ["O", 0.3815, 0.3992, 0.8915], ["N", 0.021, 0.7172, 0.716], ["O", 0.1422, 0.1343, 0.6672], ["O", 0.8466, 0.7854, 0.9029], ["O", 0.472, 0.3251, 0.6351], ["O", 0.7655, 0.3952, 0.4799], ["O", 0.8623, 0.9093, 0.7264], ["O", 0.4731, 0.2238, 0.788], ["N", 0.9285, 0.125, 0.6401], ["N", 0.8166, 0.6182, 0.5952], ["N", 0.7502, 0.2263, 0.618], ["Si", 0.3089, 0.3883, 0.7236], ["N", 0.3004, 0.2152, 0.848], ["Si", 0.1645, 0.149, 0.8523], ["Si", 0.5348, 0.3546, 0.6774], ["Si", 0.0232, 0.9995, 0.5109], ["O", 0.1172, 0.6518, 0.4466], ["O", 0.8948, 0.9676, 0.526], ["Si", 0.9046, 0.7368, 0.8617], ["O", 0.2904, 0.3538, 0.7714], ["O", 0.3986, 0.6969, 0.8069], ["O", 0.1389, 0.0085, 0.8509], ["O", 0.4466, 0.4062, 0.9685], ["O", 0.7486, 0.0176, 0.5818], ["N", 0.2296, 0.5297, 0.5284], ["Si", 0.1008, 0.2587, 0.5226], ["Si", 0.629, 0.2464, 0.8858], ["O", 0.9065, 0.5732, 0.4751], ["O", 0.2424, 0.4877, 0.9515], ["O", 0.8155, 0.4425, 0.8799], ["N", 0.6692, 0.0947, 0.8113], ["Si", 0.0772, 0.7652, 0.6677], ["O", 0.8917, 0.0152, 0.8412], ["Si", 0.2781, 0.1289, 0.6814], ["N", 0.6854, 0.6108, 0.4468], ["O", 0.8776, 0.8513, 0.601], ["Si", 0.4851, 0.3191, 0.5871], ["O", 0.817, 0.1883, 0.4578], ["O", 0.6574, 0.3419, 0.921], ["Si", 0.4773, 0.7994, 0.5737], ["O", 0.0648, 0.2654, 0.9649], ["O", 0.7294, 0.144, 0.885], ["Si", 0.5124, 0.5567, 0.6893], ["O", 0.2178, 0.7017, 0.7608], ["O", 0.0167, 0.699, 0.6305], ["Si", 0.4272, 0.8539, 0.4807], ["Si", 0.7392, 0.2863, 0.5716], ["Si", 0.3343, 0.2352, 0.7962], ["O", 0.0085, 0.7934, 0.9588], ["O", 0.8883, 0.5177, 0.7189], ["Si", 0.8147, 0.9058, 0.5604], ["Si", 0.1337, 0.614, 0.7374], ["Si", 0.0091, 0.9576, 0.8611], ["O", 0.0295, 0.0165, 0.4629], ["N", 0.087, 0.9655, 0.7558], ["O", 0.2921, 0.0247, 0.7141], ["O", 0.5982, 0.2379, 0.6931], ["N", 0.8488, 0.5137, 0.8017], ["O", 0.8577, 0.8473, 0.4422], ["Si", 0.743, 0.9656, 0.7074], ["O", 0.0122, 0.3955, 0.8414], ["N", 0.2314, 0.5248, 0.6143], ["Si", 0.8964, 0.4865, 0.5946], ["O", 0.4739, 0.9282, 0.5973], ["O", 0.4551, 0.8318, 0.5269], ["O", 0.7802, 0.211, 0.5325], ["Si", 0.3758, 0.5679, 0.6042], ["O", 0.0621, 0.537, 0.7693], ["Si", 0.3696, 0.2558, 0.8916], ["Si", 0.76, 0.633, 0.7964], ["Si", 0.2285, 0.0028, 0.7583], ["O", 0.5653, 0.7589, 0.9487], ["Si", 0.8663, 0.6607, 0.7123], ["Si", 0.3724, 0.4771, 0.932], ["Si", 0.4009, 0.0564, 0.5977], ["Si", 0.9109, 0.8719, 0.9352], ["O", 0.7332, 0.0895, 0.7312], ["O", 0.1574, 0.0537, 0.9668], ["O", 0.1182, 0.9083, 0.5316], ["O", 0.7383, 0.9982, 0.6599], ["O", 0.6285, 0.8855, 0.7142], ["O", 0.377, 0.6982, 0.5821], ["Si", 0.789, 0.0783, 0.6236], ["O", 0.7074, 0.5712, 0.5258], ["Si", 0.7167, 0.6747, 0.5598]]}, "definitions": "The barrier for holes is the channel's valence edge less the insulator's, and that for electrons is the insulator's conduction edge less the channel's. By our own rule, the glass's valence edge passes over one filled level for every 20 anions, which in oxides usually puts it 0.2 to 0.7 eV under the highest, and with nitrogen can put it further. Its conduction edge passes over up to as many empty levels that are spread over fewer than ten atoms.", "notes_on_the_results": {"why_null": "Most of this design's stacks have no gap, so charge can cross their interfaces and pin the line-up. The mean barriers are left null, as are those of each stack with no gap."}, "run_times": ["r²SCAN and HSE06 on the channel's crystal in our DFT code (8 atoms): 44 s on 16 vCPUs (Intel Xeon).", "melt, quench and vibrations of the glass with PET-MAD, 6 runs (121 atoms): 1,526 to 1,768 s each on 4 vCPUs (Intel Xeon).", "r²SCAN relaxation of the glass in our DFT code, 6 runs (121 atoms): 119 to 493 s each on 16 vCPUs (AMD EPYC, Intel Xeon).", "levels of the glass in our DFT code, once with HSE06 and twice with dielectric-dependent PBE0, 6 runs (121 atoms): 172 to 542 s each on 16 vCPUs (AMD EPYC, Intel Xeon).", "melt and quench of the insulator on the channel with PET-MAD, 10 runs (249 atoms): 1,104 to 3,005 s each on 16 vCPUs (AMD EPYC, Intel Xeon).", "r²SCAN relaxation of the stack in our DFT code, 10 runs (249 atoms): 272 to 632 s each on 16 vCPUs (AMD EPYC, Intel Xeon)."]}